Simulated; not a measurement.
{"formula": "Fe3Pt", "space_group": "Pmmm", "property": "electric field gradients and quadrupole couplings", "method": {"name": "r²SCAN", "program": "dft", "known_error": "These runs use the DFT code's usual PAW data, as the ground state did."}, "notes": ["The gradients are for atoms at rest. Vzz is the tensor's principal value of largest size. A site's number counts its element's sites in the structure's order.", "Spin–orbit coupling is left out, which can move the gradients at and beside Pt. In our tests it moved some heavy elements' by next to nothing, and Bi's in Bi₂Se₃ by over half.", "We haven't compared a gradient at Pt with measurement, so the known error doesn't cover it.", "The gradients are those of the magnetic state, whose order, uneven filling of the orbitals or slight distortion can give a site a gradient or an asymmetry that the structure's symmetry forbids. Where it makes a site's atoms differ, the largest is given.", "The remaining notes are on the crystal's structure and ground state.", "r²SCAN puts the magnetic metals Cr, Fe and Co too low in energy beside many of their compounds, so one that has been made can seem unstable, most of all where that element is among its competing phases.", "r²SCAN can give a metal moments that are too large, or that the real one lacks, and can choose the wrong order."], "caution": "Some of these results are doubtful; see the notes after them.", "values": {"sites": {"Fe1": {"Vzz_1e21_V_per_m2": 1.07, "asymmetry": 0.38}, "Fe2": {"Vzz_1e21_V_per_m2": 0.15, "asymmetry": 0.04}, "Pt": {"Vzz_1e21_V_per_m2": 6.88, "asymmetry": 0.36, "Vzz_axis": "along b"}}}, "structure": {"cell": {"a": 2.804, "b": 3.16, "c": 5.853}, "sites": [["Fe", "1a", 0, 0, 0], ["Fe", "2t", 0.5, 0.5, 0.2338], ["Pt", "1c", 0, 0, 0.5]], "relaxed_in": "r²SCAN", "starting_structure": "a calculated one from the Alexandria database"}, "ground_state": {"method": "r²SCAN", "program": "dft", "energy_above_hull_meV_per_atom": 31, "magnetic_order": "ferromagnetic"}, "notes_on_the_results": {"notes": ["By Löwdin's projections in the DFT code, Pt's d orbitals hold 9.06 electrons, and dxy + dx²−y² − (dxz + dyz)/2 − dz² is −0.08, with z along the axis of Vzz. These counts move charge from anions to cations, so they compare only between sites with like neighbours, and to about 0.03 electron. A positive imbalance makes Vzz more positive, but uneven p orbitals, which aren't counted, often outweigh it.", "The gradient at Pt is what is left of large parts that cancel.", "At Fe1 and Fe2, a coarser mesh of k-points may change the gradient by up to a quarter, or by 0.04 × 10²¹ V/m² where it is small.", "The remaining notes are on the crystal's structure and ground state.", "The crystal's relaxation moved far from the starting structure.", "The crystal's relaxation began in space group P2/m with 4 atoms in the primitive cell, and ended within 0.03 Å of the higher symmetry of space group Pmmm.", "The crystal lies 31 meV per atom above another structure of this formula, one from Alexandria in space group Pm-3n."]}, "run_times": {"this_property": ["r²SCAN single point with electric field gradients (4 atoms, 18,720 k-points, spin-polarised): 1.7 min on 16 vCPUs (Intel Xeon).", "r²SCAN single point with electric field gradients on a coarser k-mesh as a check (4 atoms, 7,560 k-points, spin-polarised): 31 s on 16 vCPUs (Intel Xeon).", "r²SCAN single point (4 atoms, 3,840 k-points, spin-polarised): 90 s on 16 vCPUs (Intel Xeon).", "Together these used 59 vCPU-minutes."]}}